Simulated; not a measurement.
{"formula": "Ta2Zn3Al3", "space_group": "Pmmm", "property": "optical response and colour of a metal", "method": {"name": "r²SCAN", "program": "dft", "known_error": "In our tests on 21 metals, its reflectance near 633 nm missed the measured one by 4 percentage points in the median, but by 19 to 28 in copper, TiN and AuAl₂, and in an earlier test by 38 in VN."}, "notes": ["The spectrum is that of independent particles, without local fields or spin–orbit coupling. The free electrons' damping isn't calculated, but taken as 0.1 eV. The transitions between bands are smeared by 0.1 eV, and their lifetimes, which would smooth peaks and dips, are left out.", "A reflectance is a flat surface's at normal incidence, and the colour is that of its mirror reflection in daylight. They and ε are means over polarisations. The film is free-standing and has that mean ε, and the sunlight is AM1.5G. The sphere is far smaller than the wavelength, and a value for a range is a mean over photon energy.", "The lowest plasmon is taken as the first energy at which ε₁ rises through zero with an ε₂ under 2, or under 5 if that zero is sharp. The strongest peak of energy loss can lie far higher. Over 8 eV ε₁ often grazes zero, so the plasmon can be many eV wide, and another zero could have counted. Its energy hasn't been tested against measurement."], "structure": {"cell": {"a": 3.926, "b": 3.961, "c": 7.755}, "sites": [["Ta", "2q", 0, 0, 0.2515], ["Zn", "1e", 0, 0.5, 0], ["Zn", "2t", 0.5, 0.5, 0.2493], ["Al", "1b", 0.5, 0, 0], ["Al", "1d", 0.5, 0, 0.5], ["Al", "1g", 0, 0.5, 0.5]], "relaxed_in": "r²SCAN", "starting_structure": "a calculated one from the Alexandria database"}, "values": {"unscreened_plasma_energy_of_free_electrons_eV": 5.32, "least_unscreened_plasma_energy_over_polarisations_eV": 5.23, "polarisation_of_plasmon_and_onset": "none, as they are those of the mean ε", "lowest_plasmon_eV": 17.14, "interband_onset_eV": null, "reflectance_percent": {"450 nm": 47, "550 nm": 46, "633 nm": 46, "650 nm": 46}, "permittivity_at_633_nm": {"ε1": 4.9, "ε2": 16}, "interband_ε2": {"0.5 eV": 22, "0.75 eV": 20, "1 eV": 19, "1.25 eV": 18, "1.5 eV": 16, "2 eV": 16, "3 eV": 15, "5 eV": 13}, "colour_CIELAB": {"L*": 74, "a*": -1, "b*": -1, "C*": 1}, "sunlight_absorbed_by_an_opaque_piece_percent": 46, "daylight_through_a_10_nm_film_percent": 27, "width_of_hyperbolic_range_eV": 0.0, "absorption_of_a_small_sphere_in_water_um2_per_um3": {"400 to 700 nm": 13, "700 to 1350 nm": 7.5}, "mean_interband_ε2_from_800_to_2500_nm": 19}, "ground_state": {"method": "r²SCAN", "program": "dft", "energy_above_hull_meV_per_atom": 70, "magnetic_order": "none"}, "notes_on_the_results": {"notes": ["The free electrons' plasma energy is 5.32 eV (5.2 along a, 5.4 along b and 5.4 along c). The mean ε₁ first rises through zero at 1.47 eV, but with an ε₂ of 17 that is too damped to count as a plasmon. The lowest zero that is sharp, or has little loss, is the plasmon at 17.14 eV.", "The mean ε₂ of the transitions between bands is already over 1 at 0.3 eV, the lowest energy that is looked at, so no onset is given. A clear window, in which it stays under 1 just above the plasmon, is looked for only where the plasmon lies under 5 eV.", "At 633 nm, depending on the polarisation, it reflects 43% along a, 44% along b and 51% along c, a contrast of 7 points by the unrounded values.", "The absorption of a small sphere of it in water has no strong, clear peak between 0.5 and 5 eV, but rises to 38 μm² per μm³ by 5 eV. The sphere's plasmon needs ε₁ near −3.5 and a small ε₂.", "From 5.12 eV to 5.50 eV, ε₁ is negative for one polarisation and positive for another, and that is the widest of several such stretches. But to count as hyperbolic it has to be larger in size than ε₂ in both, and no such range is 0.05 eV wide. Within that stretch it comes nearest at 5.36 eV, where ε is 0.03 + 12i along a, 0.55 + 12i along b and −1.6 + 14i along c."]}, "run_times": {"this_property": ["r²SCAN single point with independent-particle optics (8 atoms, 486 k-points, 85 bands, k·p interpolation between the k-points): 67 s on 4 vCPUs (AMD EPYC)."]}}